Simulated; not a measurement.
{"formula": "ScNi2Ge3", "space_group": "I4/mmm", "property": "Bader charges", "method": {"name": "r²SCAN, with Bader's analysis of the density", "program": "our DFT code", "known_error": "In our tests on over 100 crystals, our DFT code's and VASP's mean charges of an element differed by 0.01 e in the median, and by about 0.3 e at most, in perchlorates, where our DFT code's match a calculation with all the electrons."}, "notes": ["Sites are numbered by element in the order of the structure's list, and are given only where an element's atoms differ by 0.05 e or more.", "A Bader charge is not an oxidation state: in a salt it's usually smaller, and in an alloy it also counts how the atoms share the space.", "Our own script averages the atoms' charges, and gives any maximum of the density on a bond between two like atoms of a non-metal or metalloid to those atoms.", "Electrons between the atoms, as in an electride, count as an atom's unless the density has a maximum there."], "values": {"mean_charges_e": {"Sc": 1.63, "Ni": -0.51, "Ge": -0.2}, "charges_of_unlike_sites_e": {"Ni1": -0.38, "Ni2": -0.65, "Ge1": -0.49, "Ge2": -0.05}, "mean_basin_volumes_Å3": {"Sc": 11.5, "Ni": 14.2, "Ge": 17.7}}, "structure": {"cell": {"a": 3.941, "c": 23.91}, "sites": [["Sc", "4e", 0, 0, 0.1542], ["Ni", "4d", 0, 0.5, 0.25], ["Ni", "4e", 0, 0, 0.3995], ["Ge", "4e", 0, 0, 0.3044], ["Ge", "8g", 0, 0.5, 0.0521]], "relaxed_in": "r²SCAN", "starting_structure": "a calculated one, made by putting other elements into a structure from the Materials Project or the Crystallography Open Database and relaxing it with the learned potential PET-OMat"}, "ground_state": {"method": "r²SCAN", "program": "our DFT code", "energy_above_hull_meV_per_atom": 31, "magnetic_order": "none"}, "run_times": {"this_property": ["Our DFT code, r²SCAN single point with Bader charges (12 atoms, 675 k-points): 63 s on 4 vCPUs (AMD EPYC)."]}}